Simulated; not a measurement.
{"formula": "AlRhCl6", "space_group": "C2", "property": "one free layer's structure and bands, and the energy to peel it off the crystal", "method": {"name": "r²SCAN+rVV10, with HSE06 for the gap that is marked so", "program": "dft", "known_error": "In our tests its exfoliation energies lay within the wide scatter of measurements for three crystals and 35% under the one measurement for a fourth, the gaps of 11 monolayers were on average a fifth narrower than tunnelling spectra give on a substrate (which itself narrows them), and the ionisation energies of three dichalcogenides were within 0.15 eV of the usual values on a substrate, so that with the narrow gaps their affinities came out 0.4 to 0.6 eV too large, while wide-gap BN's ionisation energy was 1.5 eV too small. Those tests were all without HSE06."}, "notes": ["The layer's values leave out spin–orbit coupling.", "The shortest contact between the crystal's layers is Cl–Cl.", "The layer was relaxed with about 14 Å of vacuum between its images, keeping its symmetry, and wasn't tested for distortions or unstable vibrations. Its cell is converged to about 0.3% by its stress, with any steps made between relaxations in fixed cells.", "The space group and the ground state are the bulk crystal's, as are the sizes of the errors in the later notes, though their warnings about the method hold for the layer too.", "The remaining notes are on the crystal's structure and ground state.", "In our tests on compounds of Rh, Ir, Pd, Pt or Au with oxygen or a halogen, the gap in r²SCAN+rVV10 was typically 30 to 50% narrower than HSE06's, which may itself be too wide."], "caution": "Some of these results are doubtful; see the notes after them.", "structure": {"free_layer": {"layer_group_in_its_standard_setting": "p312", "cell": {"a": 5.935, "b": 5.935, "gamma": 120.0}, "columns": ["element", "x", "y", "height_Å"], "atoms": [["Al", 0.0, 0.0, 0.0], ["Rh", 0.6667, 0.3333, 0.0], ["Cl", 0.3305, 0.3113, -1.324], ["Cl", 0.6887, 0.0192, -1.324], ["Cl", 0.9808, 0.6695, -1.324], ["Cl", 0.3305, 0.0192, 1.324], ["Cl", 0.6887, 0.6695, 1.324], ["Cl", 0.9808, 0.3113, 1.324]], "relaxed_in": "r²SCAN+rVV10"}, "bulk_crystal": {"cell": {"a": 5.937, "b": 10.276, "c": 6.058, "beta": 108.34}, "sites": [["Al", "2a", 0, 0, 0], ["Rh", "2a", 0, 0.3333, 0], ["Cl", "4c", 0.2197, 0.1652, 0.2311], ["Cl", "4c", 0.2483, 0.991, 0.7711], ["Cl", "4c", 0.248, 0.8439, 0.2292]], "relaxed_in": "r²SCAN+rVV10", "starting_structure": "a calculated one from the Open Quantum Materials Database"}}, "values": {"exfoliation_energy_meV_per_Å2": 13.2, "exfoliation_energy_meV_per_atom": 50, "layer_band_gap_eV": 2.42, "layer_gap_is_direct": true, "layer_valence_top_at": "a point 0.7 of the way from Γ to K", "layer_conduction_bottom_at": "a point 0.7 of the way from Γ to K", "layer_band_gap_hse06_eV": 3.74, "layer_ionisation_energy_eV": 7.26, "layer_electron_affinity_eV": 4.84, "layer_magnetic_order": "none", "layer_thickness_between_outermost_nuclei_Å": 2.65, "layer_strain_when_freed_percent": 0.0, "layer_spacing_in_the_crystal_Å": 5.75, "shortest_contact_between_layers_Å": 3.61}, "ground_state": {"method": "r²SCAN+rVV10", "program": "dft", "energy_above_hull_meV_per_atom": 0, "magnetic_order": "none"}, "notes_on_the_results": {"notes": ["Where the edges lie is less sure than the gap, since other valleys may come close.", "In HSE06, by the DFT code, at the same positions and without spin–orbit coupling, the layer's gap is 3.74 eV, direct or nearly so. The crystal's gap in HSE06 is 3.47 eV."]}, "run_times": {"this_property": ["r²SCAN+rVV10 single point, 9 runs (8 atoms): from 6 s to 14 s (both of those: 80 k-points) on 4 vCPUs (AMD EPYC), summing to 90 s.", "r²SCAN+rVV10 relaxation in a fixed cell, 2 runs (8 atoms, 16 k-points, cell with vacuum): 11 s (4 steps) and 13 s (3 steps) on 4 vCPUs (AMD EPYC).", "r²SCAN+rVV10 single point with band energies, 2 runs (8 atoms, 16 k-points, cell with vacuum): 11 s (bands at 18 k-points) and 14 s (bands at 22 k-points) on 4 vCPUs (AMD EPYC).", "r²SCAN+rVV10 single point with band energies (8 atoms, 16 k-points, bands at 50 k-points, cell with vacuum): 10 s on 16 vCPUs (AMD EPYC).", "HSE06 single point with band energies, 2 runs (8 atoms): 19 s (63 k-points, bands at 6 k-points) and 34 s (32 k-points, bands at 3 k-points, cell with vacuum) on 16 vCPUs (AMD EPYC).", "Together these used 26 vCPU-minutes."]}}